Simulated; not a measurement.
{"formula": "ScGaAl2O6", "space_group": "C2/c", "property": "Seebeck coefficient against doping and temperature", "of": {"carriers": "holes"}, "method": {"name": "Boltzmann equation at a constant relaxation time, on r²SCAN's bands with spin–orbit coupling", "program": "The DFT code and BoltzTraP2 26.3.1", "known_error": "In our only tests with gaps over 1 eV in r²SCAN, on three oxides and TiCoSb, whose gaps reach 2.2 eV, it fell short of all 14 measured coefficients, typically by a third."}, "notes": ["BoltzTraP2 interpolated the bands from 288 k-points that symmetry leaves distinct, and misses further points near the edges by about 2 meV.", "Each mass is that of one parabolic band with as many holes and the same conductivity or Seebeck coefficient.", "The values without an axis are for grains of all orientations side by side. In so low a symmetry the axes are the conductivity's principal ones, which are found anew at each doping and temperature.", "While one sign of carrier conducts, the coefficient depends on how the relaxation time changes with energy, and not on its length. The second set of values has scattering in proportion to the density of states, which in doped crystals missed measurements by more, nearly always falling short, and sometimes had the wrong sign.", "Doping only moves the Fermi level in the static crystal's bands, which is crude at 10²¹ per cm³. Phonon drag and polarons are left out, and whether the crystal can be so doped or so heated isn't calculated.", "The remaining notes are on the crystal's structure and ground state.", "The gap in r²SCAN is typically 20 to 30% too narrow, by our tests."], "caution": "Some of these results are doubtful; see the notes after them.", "values": {"net_doping_per_cm3": [1e+18, 1e+19, 1e+20, 1e+21], "seebeck_coefficient_microvolt_per_K": {"300 K": [676, 478, 285, 124], "600 K": [767, 568, 371, 180], "900 K": [799, 600, 402, 204]}, "seebeck_coefficient_with_scattering_by_density_of_states_microvolt_per_K": {"300 K": [609, 411, 220, 68], "600 K": [709, 510, 314, 136], "900 K": [759, 561, 363, 172]}, "seebeck_coefficient_by_axis_microvolt_per_K": {"best conducting": {"300 K": [683, 485, 292, 133], "600 K": [776, 578, 380, 188], "900 K": [805, 606, 408, 208]}, "second": {"300 K": [652, 454, 259, 83], "600 K": [720, 522, 324, 129], "900 K": [757, 558, 360, 163]}, "third": {"300 K": [669, 471, 277, 110], "600 K": [753, 555, 357, 167], "900 K": [802, 604, 406, 213]}}, "conductivity_over_relaxation_time_1e18_per_ohm_m_s": {"300 K": [0.011, 0.11, 1.1, 10], "600 K": [0.0097, 0.097, 0.97, 9.1], "900 K": [0.0082, 0.082, 0.82, 7.7]}, "conductivity_over_relaxation_time_by_axis_1e18_per_ohm_m_s": {"best conducting": {"300 K": [0.024, 0.24, 2.4, 24], "600 K": [0.023, 0.23, 2.3, 23], "900 K": [0.02, 0.2, 2.0, 19]}, "second": {"300 K": [0.0066, 0.066, 0.65, 5.0], "600 K": [0.0044, 0.043, 0.42, 3.4], "900 K": [0.003, 0.03, 0.29, 2.5]}, "third": {"300 K": [0.0019, 0.019, 0.19, 1.7], "600 K": [0.0015, 0.015, 0.15, 1.4], "900 K": [0.0013, 0.013, 0.12, 1.2]}}, "fermi_level_below_the_valence_band_top_eV": {"300 K": [-0.14, -0.08, -0.01, 0.08], "600 K": [-0.33, -0.21, -0.09, 0.05], "900 K": [-0.55, -0.38, -0.2, 0.0]}, "conductivity_mass_in_electron_masses": {"300 K": [2.6, 2.6, 2.6, 2.7], "600 K": [2.9, 2.9, 2.9, 3.1], "900 K": [3.4, 3.4, 3.5, 3.7]}, "seebeck_mass_in_electron_masses": {"300 K": [4.1, 4.1, 4.2, 4.7], "600 K": [4.2, 4.2, 4.1, 4.0], "900 K": [3.5, 3.5, 3.5, 3.3]}, "highest_power_factor_over_relaxation_time_1e10_W_per_m_K2_s": {"300 K": 16, "600 K": 30, "900 K": 32}, "doping_at_that_power_factor_per_cm3": {"300 K": 1e+21, "600 K": 1e+21, "900 K": 1e+21}, "seebeck_coefficient_at_that_power_factor_microvolt_per_K": {"300 K": 124, "600 K": 180, "900 K": 204}, "gap_of_these_bands_eV": 4.55}, "structure": {"cell": {"a": 9.406, "b": 8.906, "c": 5.142, "beta": 99.63}, "sites": [["Sc", "4e", 0, 0.0984, 0.25], ["Ga", "4e", 0, 0.7178, 0.25], ["Al", "8f", 0.19, 0.4106, 0.2968], ["O", "8f", 0.1105, 0.2637, 0.0979], ["O", "8f", 0.1184, 0.0947, 0.6336], ["O", "8f", 0.1367, 0.4226, 0.6148]], "relaxed_in": "r²SCAN", "starting_structure": "a calculated one from the Alexandria database"}, "ground_state": {"method": "r²SCAN", "program": "dft", "energy_above_hull_meV_per_atom": 64, "magnetic_order": "none"}, "notes_on_the_results": {"notes": ["The bands have a gap of 4.55 eV, against a gap of 4.55 eV without spin–orbit coupling.", "Within 0.3 eV of their top, the valence bands have maxima at the zone-boundary point k = (1, 0, 0) (one valley). Here k is in the reciprocal axes of the conventional cell. Valleys with a barrier of under 15 meV between them count as one.", "The highest power factor is sought among the dopings of 10¹⁷ to 10²¹ per cm³ that give the coefficient the carriers' own sign, and leave the Fermi level within 0.5 eV of the gap. At 300, 600 and 900 K it is still rising at one of those limits."]}, "run_times": {"this_property": ["r²SCAN+SOC single point with band energies, 3 runs (20 atoms, 48 k-points): from 23 s (bands at 32 k-points) to 84 s (bands at 236 k-points) on 16 vCPUs (Intel Xeon), summing to 2.3 min.", "BoltzTraP2, band interpolation and Boltzmann transport (20 atoms, 12 bands, 288 irreducible k-points): 6 s on 4 vCPUs (AMD EPYC).", "BoltzTraP2, band interpolation and search for valleys (20 atoms, 12 bands, 288 irreducible k-points): 3 s on 4 vCPUs (AMD EPYC).", "Together these used 38 vCPU-minutes."]}}